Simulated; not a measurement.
{"formula": "NpH2Br", "space_group": "R-3m", "property": "altermagnetism and spin splitting", "method": {"name": "r²SCAN+rVV10", "program": "dft", "known_error": "Its classing of a given order agreed with a second analysis for all 137 antiferromagnets in our tests, so it is as sure as the calculated order and structure."}, "notes": ["These values belong to the calculated collinear order, which may well not be the real one, and another order would have others.", "The values leave out spin–orbit coupling.", "The remaining notes are on the crystal's structure and ground state.", "A partly filled 5f shell has several states in r²SCAN, and a calculation can end in one that is up to 0.1 eV per atom above the lowest, with another gap and another ranking of the magnetic orders.", "The moments on neptunium are the spins alone, without the orbital moment, which opposes the spin and is usually as large or larger. The real moments on neptunium, and their order, may be quite different, or they may vanish.", "r²SCAN puts the filled 5f levels of neptunium too high and the empty ones too low, so the real gap may be much wider than r²SCAN's.", "With spin–orbit coupling a gap in r²SCAN+rVV10 is usually too narrow, so it needn't be nearer the real one than the gap without.", "r²SCAN+rVV10 can choose the wrong magnetic order, or give one to a crystal that really has none."], "caution": "The crystal's structure or ground state is in some doubt; see the notes after the results.", "values": {"is_altermagnet": false, "largest_spin_moment_within_a_sphere_μB": 3.22}, "structure": {"cell": {"a": 3.871, "c": 31.203}, "sites": [["Np", "6c", 0, 0, 0.114], ["H", "6c", 0, 0, 0.1878], ["H", "6c", 0, 0, 0.4541], ["Br", "6c", 0, 0, 0.2833]], "relaxed_in": "r²SCAN+rVV10", "starting_structure": "a calculated one, made by putting other elements into a structure from the Materials Project or the Crystallography Open Database and relaxing it with the learned potential PET-OMat"}, "ground_state": {"method": "r²SCAN+rVV10", "program": "dft", "energy_above_hull_meV_per_atom": 4, "magnetic_order": "antiferromagnetic"}, "notes_on_the_results": {"notes": ["In the calculated order, spins are parallel out to 3.87 Å, and opposed in all of the Np–Np pairs at 3.97 Å and in all at 5.55 Å. The real crystal's pattern can be another.", "It isn't an altermagnet, since an inversion takes one spin's atoms to the other's, which makes the two spins' bands the same at every k-point. None of the orders that were searched is one.", "The remaining notes are on the crystal's structure and ground state.", "A distortion to a lower symmetry strains the crystal by up to 0.3% and shifts atoms by up to 0.06 Å, which is averaged out in the structure that is given."]}}